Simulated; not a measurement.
{"formula": "LiEu2Pd4Si3", "space_group": "P-4m2", "property": "orbital make-up of the electronic states", "method": {"name": "r²SCAN, with Löwdin's projections of the states", "program": "our DFT code", "known_error": "In our tests on 61 crystals, our DFT code and VASP agreed within 0.05 eV on a centre and 1 point on a share nine times in ten, but another choice of orbitals often changes a share by 10 to 60% of itself, and typically moves a centre by 0.1 eV, or by 0.3 for an early metal's d and 0.7 for a metal's p."}, "notes": ["Our DFT code projects the states on free atoms' orbitals, made orthogonal by Löwdin's method, and our own script averages over energy, so counts and shares are approximate.", "A shell's centre is the mean energy of the middle 80% of its filled states, over all its element's atoms, and its marks are the means around their 10% and 90% points. Its count includes its share of the bonds, so a formally empty shell has one too.", "Energies are from the Fermi level, and states are counted down to −12 eV, or −17 for Eu 5d and Si 3p. A shell may have gaps between its marks, so its centre is a mean and needn't be a level. Weight in a distant band can pull a mark far out, and the centre too.", "Densities of states are of both spins, and are converged to about 5%, except beside narrow peaks and in dips. Those at the Fermi level are averaged over about 0.1 eV, so beside a steep edge they take in its tail.", "The rest of the states lies in shells that aren't named, such as most elements' outer s, or in no orbital, as between the atoms. Most metals' empty p shells aren't projected on, so their neighbours' counts and shares take in part of that weight.", "The d shell of Eu is wide enough to take in part of the neighbours' states, so its weight in the filled states and at the Fermi level can be too high.", "These states are calculated without spin–orbit coupling, which would split Eu 4f.", "The remaining notes are on the crystal's structure and ground state.", "r²SCAN puts Eu's filled 4f levels too high, which narrows the gap of a compound of divalent Eu or closes it, and its volume can be 5% too small. It also binds trivalent Eu too weakly, by about 0.6 eV for each Eu atom beyond its usual error, in our test against measurement.", "r²SCAN can choose the wrong magnetic order in a metal."], "values": {"filled_shells": {"Eu 5d": {"electrons_per_atom": 1.7, "centre_eV": -3.05, "lower_mark_eV": -8.2, "upper_mark_eV": -0.3}, "Eu 4f": {"electrons_per_atom": 6.8, "centre_eV": -0.34, "lower_mark_eV": -0.5, "upper_mark_eV": -0.2}, "Pd 4d": {"electrons_per_atom": 9.3, "centre_eV": -3.73, "lower_mark_eV": -5.1, "upper_mark_eV": -2.3}, "Si 3p": {"electrons_per_atom": 2.9, "centre_eV": -3.11, "lower_mark_eV": -5.3, "upper_mark_eV": -0.4}}, "states_at_the_fermi_level_per_eV_per_atom": 0.74, "mean_states_per_eV_per_atom_in_ranges_from_the_fermi_level": {"−1.5 to 0 eV": 1.33, "−0.3 to 0 eV": 1.92, "0 to 0.3 eV": 0.59, "0 to 1.5 eV": 0.44}, "shares_at_the_fermi_level_percent": {"Si 3p": 29, "Eu 4f": 28, "Eu 5d": 18, "Pd 4d": 16, "the rest": 9}, "states_at_the_fermi_level_per_eV_per_atom_of_its_element": {"Eu 5d": 0.65, "Eu 4f": 1.04, "Pd 4d": 0.29, "Si 3p": 0.7}}, "structure": {"cell": {"a": 4.238, "c": 10.002}, "sites": [["Li", "1a", 0, 0, 0], ["Eu", "2g", 0, 0.5, 0.2473], ["Pd", "1c", 0.5, 0.5, 0.5], ["Pd", "1d", 0, 0, 0.5], ["Pd", "2g", 0, 0.5, 0.8697], ["Si", "1b", 0.5, 0.5, 0], ["Si", "2g", 0, 0.5, 0.6266]], "relaxed_in": "r²SCAN", "starting_structure": "a guess, made by putting other elements into another crystal's structure, and relaxing or resizing it with learned potentials"}, "ground_state": {"method": "r²SCAN", "program": "our DFT code", "energy_above_hull_meV_per_atom": 0, "magnetic_order": "antiferromagnetic"}, "notes_on_the_results": {"notes": ["Within 1.5 eV of the Fermi level the density of states, per eV and atom and averaged over about 0.1 eV, is highest (5.28) at −0.35 eV. It stays above half of that from −0.47 to −0.23 eV. Within 1.5 eV of the Fermi level it is lowest (0.28) at −1.40 eV."]}, "run_times": {"this_property": ["Our DFT code, r²SCAN single point with density of states (20 atoms, 144 k-points, 847-point k-mesh for the density of states, spin-polarised): 6.4 min on 16 vCPUs (Intel Xeon)."]}}